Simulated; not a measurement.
{"formula": "AuTaS3", "space_group": "Pnma", "property": "band gap", "method": {"name": "HSE06, without phonons or spin–orbit coupling, but for the values that name the coupling", "program": "dft", "known_error": "In our tests on 27 semiconductors to which it gave under 1 eV, HSE06 missed the measured gap by 0.2 eV on average."}, "notes": ["The change that spin–orbit coupling makes to the gap is from HSE06 made self-consistent with it."], "caution": "The crystal's structure or ground state is in some doubt; see the notes after the results.", "structure": {"cell": {"a": 10.029, "b": 3.566, "c": 12.223}, "sites": [["Au", "4c", 0.2481, 0.25, 0.2211], ["Ta", "4c", 0.3876, 0.25, 0.8759], ["S", "4c", 0.2705, 0.25, 0.4222], ["S", "4c", 0.4329, 0.25, 0.0943], ["S", "4c", 0.4266, 0.25, 0.6914]], "relaxed_in": "r²SCAN", "starting_structure": "a calculated one from the Open Quantum Materials Database"}, "values": {"band_gap_eV": 0.96, "gap_type": "direct", "valence_top_at": "Γ", "conduction_bottom_at": "Γ", "least_direct_gap_eV": 0.96, "band_gap_with_spin_orbit_eV": 0.92, "gap_type_with_spin_orbit": "indirect", "least_direct_gap_with_spin_orbit_eV": 0.95}, "ground_state": {"method": "r²SCAN", "program": "dft", "energy_above_hull_meV_per_atom": 84, "band_gap_eV": 0.46, "band_gap_with_spin_orbit_eV": 0.43, "magnetic_order": "none"}, "notes_on_the_results": {"notes": ["The coupling changes the ground state's gap by at most a third, and on average narrows its direct gaps by under a third of the least one, so the bands are taken not to be inverted by it.", "The remaining notes are on the crystal's structure and ground state.", "Another structure of this formula, one built by analogy with a form of AgTaS₃, in space group Cmcm, lies 42 meV per atom below the crystal."]}, "run_times": {"this_property": ["HSE06 single point with band energies (20 atoms, 48 k-points, bands at 2 k-points): 38 s on 32 vCPUs (Intel Xeon).", "HSE06 single point with band energies, 2 runs (20 atoms, bands at 2 k-points): 31 s (12 k-points) and 42 s (24 k-points) on 16 vCPUs (Intel Xeon).", "HSE06 single point (20 atoms, 48 k-points): 35 s on 32 vCPUs (Intel Xeon).", "HSE06 single point, 2 runs (20 atoms): 24 s (12 k-points) and 25 s (24 k-points) on 16 vCPUs (Intel Xeon).", "HSE06+SOC single point with band energies (20 atoms, 24 k-points, bands at 1 k-point): 2.4 min on 32 vCPUs (Intel Xeon).", "Together these used 2.5 vCPU-hours."]}}